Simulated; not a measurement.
{"formula": "Ti3CrB4", "space_group": "Pmmm", "property": "orbital make-up of the electronic states", "method": {"name": "r²SCAN, with Löwdin's projections of the states", "program": "our DFT code", "known_error": "In our tests on 61 crystals, our DFT code and VASP agreed within 0.05 eV on a centre and 1 point on a share nine times in ten, but another choice of orbitals often changes a share by 10 to 60% of itself, and typically moves a centre by 0.1 eV, or by 0.3 for an early metal's d and 0.7 for a metal's p."}, "notes": ["Our DFT code projects the states on free atoms' orbitals, made orthogonal by Löwdin's method, and our own script averages over energy, so counts and shares are approximate.", "A shell's centre is the mean energy of the middle 80% of its filled states, over all its element's atoms, and its marks are the means around their 10% and 90% points. Its count includes its share of the bonds, so a formally empty shell has one too.", "Energies are from the Fermi level, and states are counted down to −17 eV. A shell may have gaps between its marks, so its centre is a mean and needn't be a level. Weight in a distant band can pull a mark far out, and the centre too.", "Densities of states are of both spins, and are converged to about 5%, except beside narrow peaks and in dips. Those at the Fermi level are averaged over about 0.1 eV, so beside a steep edge they take in its tail.", "The rest of the states lies in shells that aren't named, such as most elements' outer s, or in no orbital, as between the atoms. Most metals' empty p shells aren't projected on, so their neighbours' counts and shares take in part of that weight.", "The remaining notes are on the crystal's structure and ground state.", "r²SCAN puts the magnetic metals Cr, Fe and Co too low in energy beside many of their compounds, so one that has been made can seem unstable, most of all where that element is among its competing phases.", "r²SCAN can give a metal moments that are too large, or that the real one lacks, and can choose the wrong order."], "caution": "The crystal's structure or ground state is in some doubt; see the notes after the results.", "structure": {"cell": {"a": 3.028, "b": 3.202, "c": 8.275}, "sites": [["Ti", "1a", 0, 0, 0], ["Ti", "2s", 0.5, 0, 0.3137], ["Cr", "1g", 0, 0.5, 0.5], ["B", "2r", 0, 0.5, 0.2162], ["B", "2t", 0.5, 0.5, 0.1064]], "relaxed_in": "r²SCAN", "starting_structure": "a calculated one, made by putting other elements into a structure from the Materials Project or the Crystallography Open Database and relaxing it with the learned potential PET-OMat"}, "values": {"filled_shells": {"Ti 3d": {"electrons_per_atom": 2.8, "centre_eV": -2.22, "lower_mark_eV": -6.2, "upper_mark_eV": -0.4}, "Cr 3d": {"electrons_per_atom": 5.0, "centre_eV": -1.58, "lower_mark_eV": -3.1, "upper_mark_eV": -0.5}, "B 2p": {"electrons_per_atom": 2.6, "centre_eV": -4.22, "lower_mark_eV": -8.8, "upper_mark_eV": -1.6}}, "states_at_the_fermi_level_per_eV_per_atom": 0.31, "mean_states_per_eV_per_atom_in_ranges_from_the_fermi_level": {"−1.5 to 0 eV": 0.58, "−0.3 to 0 eV": 0.35, "0 to 0.3 eV": 0.31, "0 to 1.5 eV": 0.34}, "shares_at_the_fermi_level_percent": {"Ti 3d": 58, "Cr 3d": 30, "B 2p": 9, "the rest": 3}, "states_at_the_fermi_level_per_eV_per_atom_of_its_element": {"Ti 3d": 0.48, "Cr 3d": 0.74, "B 2p": 0.055}}, "ground_state": {"method": "r²SCAN", "program": "our DFT code", "energy_above_hull_meV_per_atom": 42, "magnetic_order": "ferromagnetic", "kind_of_order_is_decided_in_this_method": false}, "notes_on_the_results": {"notes": ["Within 1.5 eV of the Fermi level the density of states, per eV and atom and averaged over about 0.1 eV, is highest (0.75) at −1.10 eV. Within 1.5 eV of the Fermi level it is lowest (0.26) at +0.75 eV.", "The remaining notes are on the crystal's structure and ground state.", "The magnetic order is undecided, since the lowest states are too close to rank with confidence."]}, "run_times": {"this_property": ["Our DFT code, r²SCAN single point with density of states (8 atoms, 660 k-points, 3,520-point k-mesh for the density of states, spin-polarised): 33 s on 16 vCPUs (AMD EPYC)."]}}